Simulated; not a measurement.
{"formula": "C11H10O2", "space_group": "P2_1", "property": "relaxed structure and formation energy", "method": {"name": "r²SCAN+rVV10", "program": "dft", "known_error": "On molecular and organic crystals with hydrogen in our tests, none with a Hubbard U, it put 14 formation energies 0.1 eV per atom below their measured enthalpies, and made volumes 5% too small, on average. Its competing phases and elements may have used any of our builds. Put on one zero, their energies agreed within 0.13 meV per atom in nine of ten, but about one magnetic run in fifty ended in another state."}, "notes": ["The hull is built from a list of measured and predicted phases of these elements, in the same method. Most of those were relaxed by a learned potential and then loosely by DFT, which in a few left the potential's cell as it was.", "The formation energy leaves out zero-point energy, which matters with so much hydrogen.", "The cohesive energy is relative to free atoms, and not to free molecules.", "An organic compound can lie far above the hull and still keep, since its bonds change only over high barriers.", "The groups are judged by their atoms' distances, and leave out bonds to metals.", "A label such as C1 counts that element's sites, in the structure's order.", "The formation energy is relative to graphite, H₂ molecules and O₂ molecules.", "Our list of phases has no other structure of this formula, so none was compared.", "In a crystal of molecules, the gap in r²SCAN+rVV10 was typically 35 to 45% narrower than by G₀W₀ in our tests."], "structure": {"cell": {"a": 8.434, "b": 4.748, "c": 10.201, "beta": 97}, "sites": [["C", "2a", 0.0499, 0, 0.2301], ["C", "2a", 0.0731, 0.8367, 0.1228], ["C", "2a", 0.1501, 0.3645, 0.3941], ["C", "2a", 0.1689, 0.1953, 0.2833], ["C", "2a", 0.1996, 0.2833, 0.7523], ["C", "2a", 0.2146, 0.8628, 0.0633], ["C", "2a", 0.2668, 0.5532, 0.4417], ["C", "2a", 0.3127, 0.2181, 0.2233], ["C", "2a", 0.3317, 0.0477, 0.1123], ["C", "2a", 0.4088, 0.5745, 0.383], ["C", "2a", 0.432, 0.408, 0.2769], ["H", "2a", 0.0156, 0.1863, 0.9181], ["H", "2a", 0.0421, 0.3455, 0.4412], ["H", "2a", 0.1501, 0.0703, 0.7399], ["H", "2a", 0.2302, 0.7337, 0.978], ["H", "2a", 0.245, 0.3168, 0.8561], ["H", "2a", 0.2498, 0.6855, 0.5256], ["H", "2a", 0.2962, 0.3102, 0.6919], ["H", "2a", 0.4578, 0.9203, 0.7674], ["H", "2a", 0.5003, 0.7212, 0.4236], ["H", "2a", 0.4907, 0.9009, 0.009], ["O", "2a", 0.0832, 0.4888, 0.7068], ["O", "2a", 0.4721, 0.0755, 0.0571]], "relaxed_in": "r²SCAN+rVV10", "before_relaxation": {"source": "a measured one from the Crystallography Open Database", "space_group": "P2_1", "cell": {"a": 8.594, "b": 4.744, "c": 10.729, "beta": 95.18}, "sites": [["C", "2a", 0.0529, 0, 0.2282], ["C", "2a", 0.075, 0.8484, 0.1239], ["C", "2a", 0.152, 0.3501, 0.3891], ["C", "2a", 0.1702, 0.1888, 0.2802], ["C", "2a", 0.1947, 0.2886, 0.7511], ["C", "2a", 0.2149, 0.8753, 0.0652], ["C", "2a", 0.2662, 0.5291, 0.4352], ["C", "2a", 0.3111, 0.2142, 0.2218], ["C", "2a", 0.3292, 0.0515, 0.1126], ["C", "2a", 0.4054, 0.5529, 0.3783], ["C", "2a", 0.4282, 0.3979, 0.2749], ["H", "2a", 0.0026, 0.2258, 0.909], ["H", "2a", 0.061, 0.3332, 0.4292], ["H", "2a", 0.1511, 0.1022, 0.7456], ["H", "2a", 0.2286, 0.7715, 0.9934], ["H", "2a", 0.2311, 0.3288, 0.8365], ["H", "2a", 0.2516, 0.6371, 0.5056], ["H", "2a", 0.2805, 0.3003, 0.6999], ["H", "2a", 0.4778, 0.9131, 0.7614], ["H", "2a", 0.483, 0.6754, 0.4113], ["H", "2a", 0.488, 0.9333, 0.019], ["O", "2a", 0.0782, 0.4881, 0.7086], ["O", "2a", 0.4683, 0.0845, 0.0582]]}}, "values": {"formation_energy_eV_per_atom": -0.175, "energy_above_hull_meV_per_atom": 188, "cohesive_energy_eV_per_atom": 5.12, "band_gap_eV": 2.63, "gap_is_direct": false, "least_direct_gap_eV": 2.84, "density_g_per_cm3": 1.43, "volume_Å3_per_atom": 8.81, "magnetic_order": "none", "covalent_groups_of_non_metals_per_formula_unit": {"C11H10O2": 1}, "dimensions_of_bonding": 0, "is_polar": true, "nearest_neighbours_Å": {"H–O": 0.99, "C–H": 1.08, "C–O": 1.36, "C–C": 1.37}, "neighbours": {"C1 and C9": "1 O at 1.36 to 1.38 Å and 2 C at 1.37 to 1.42 Å", "C2, C3, C6, C7, C10 and C11": "1 H at 1.08 to 1.09 Å and 2 C at 1.37 to 1.41 Å (C–C–C 120 to 121°)", "C4 and C8": "3 C at 1.41 to 1.43 Å", "C5": "3 H (2 at 1.09 and 1 at 1.10 Å) and 1 O at 1.42 Å", "H1, H2, H3, H4, H5, H6, H7, H8 and H9": "1 C at 1.08 to 1.10 Å", "H10": "1 O at 0.99 Å, facing 1 O at 1.73 Å (O–H···O 173°)", "O1": "2 C at 1.36 and 1.42 Å (117° apart)", "O2": "1 H at 0.99 Å and 1 C at 1.38 Å"}, "lowest_mixture_of_other_formulas": [{"formula": "C", "share_of_atoms": 0.413}, {"formula": "CH4", "space_group": "I-43m", "share_of_atoms": 0.326, "formation_energy_eV_per_atom": -0.258, "structure_is_from": "the Materials Project"}, {"formula": "H2O", "space_group": "R-3", "share_of_atoms": 0.261, "formation_energy_eV_per_atom": -1.067, "structure_is_from": "the Materials Project"}], "energy_above_that_mixture_meV_per_atom": 188}, "measured": ["Measured at 290 K: a = 8.594 Å, b = 4.744 Å, c = 10.729 Å and β = 95.18° (Marciniak and Rozycka-Sokolowska, Acta Crystallographica C, 2009; COD 2017439). The relaxed volume is 6.9% smaller. In the measured cell, the relaxed fractional coordinates put every atom but H within 0.13 Å of its measured place, and every H within 0.31 Å. A measured place of H is often rough, above all where it was found with X-rays, which hardly see H and put it too near the atom that it is bonded to.", "Measured: volume 9.47 Å³/atom (290 K, diffraction)."], "notes_on_the_results": {"notes": ["DFT reaches this structure both by itself and after a learned potential has taken the relaxation's first steps. No distortion of lower symmetry was looked for, except any that an order of spins or orbitals brings, so the crystal may be unstable against one.", "Its volume ends 7% smaller than in the measured structure from which it began. The calculation leaves out thermal and zero-point expansion.", "The strongest bonds, judged by their lengths, form separate C₁₁H₁₀O₂ groups, and the shortest contact between those is H–O at 1.73 Å. Between atoms other than H it is O–O at 2.71 Å.", "No moments survive from a start with parallel spins.", "The band gap is indirect, from a point near k = (0, 0.45, 0) to the zone-boundary point k = (0.5, 0, −0.5). The least direct gap lies at a point near k = (0, 0.34, 0). Here k is in the reciprocal axes of the conventional cell."]}, "run_times": {"relaxation_and_ground_state": ["The learned potential PET-MAD, first guess at the structure, which DFT may not use (46 atoms): 20 s on 4 vCPUs (Intel Xeon).", "r²SCAN+rVV10 single point, 2 runs (46 atoms, 24 k-points, spin-polarised): 14 to 15 s each on 16 vCPUs (AMD EPYC).", "r²SCAN+rVV10 relaxation, 4 runs (46 atoms): from 9 s (24 k-points, 2 steps) to 25 s (24 k-points, 14 steps) on 16 vCPUs (AMD EPYC), summing to 71 s.", "r²SCAN+rVV10 single point with band energies, 3 runs (46 atoms, 24 k-points): from 13 s (bands at 18 k-points) to 23 s (bands at 71 k-points) on 16 vCPUs (AMD EPYC), summing to 51 s.", "Together these used 42 vCPU-minutes."]}}